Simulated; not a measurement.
{"formula": "YMn2Al5", "space_group": "I4/mmm", "property": "magnetocrystalline anisotropy and orbital moments", "method": {"name": "r²SCAN with spin–orbit coupling, in the projected form, by second variation, summed by tetrahedra", "program": "dft", "known_error": "On 20 ferromagnetic metals in our tests, given their measured structures and orders, it had the measured easy direction for 16 and the anisotropy constant within a factor of two for 10, but another order can reverse its sign. r²SCAN has no unique form for spins that can tilt. On 60 random magnets with small cells, in the DFT code but with smearing, older PAW data and coarser k-meshes, the spin–orbit part in its multicollinear form, which we trust less, differed from the projected form's by a median of 21%, and had the other sign for 6. In the projected form, second variation came within 10% of self-consistent runs for 56 of the 58 of those that had both."}, "notes": ["The anisotropy is for 0 K, and includes the dipolar energy. We haven't tested the orbital moments against measurements.", "An element's sites are numbered as they come in the structure.", "The remaining notes are on the crystal's structure and ground state.", "r²SCAN can give a metal moments that are too large, or that the real one lacks, and can choose the wrong order."], "structure": {"cell": {"a": 4.086, "c": 15.908}, "sites": [["Y", "2a", 0, 0, 0], ["Mn", "4e", 0, 0, 0.242], ["Al", "2b", 0, 0, 0.5], ["Al", "8g", 0, 0.5, 0.1417]], "relaxed_in": "r²SCAN", "starting_structure": "a calculated one from the Alexandria database"}, "values": {"anisotropy_constant_MJ_per_m3": -0.055, "anisotropy_energy_meV_per_magnetic_atom": -0.023, "easy_plane_at_right_angles_to": "c", "direction_is_clear_of_the_k_point_error": true, "orbital_moments_μB": {"spins along c": {"Mn": 0.017}, "spins along a": {"Mn": 0.014}}}, "ground_state": {"method": "r²SCAN", "program": "dft", "energy_above_hull_meV_per_atom": 59, "magnetic_order": "antiferromagnetic"}, "notes_on_the_results": {"notes": ["In the calculated order, spins are parallel out to 6.47 Å, and opposed in all of the Mn–Mn pairs at 7.70 Å and in none at 8.17 Å. The real crystal's pattern can be another.", "Spin–orbit coupling is added to the collinear state by second variation. In r²SCAN the spin moments within atomic spheres are Mn ±3.23, Al2 ±0.07 μB.", "The spins lie in the plane at right angles to c. Along c they cost 0.0227 meV per magnetic atom more, so K = −0.055 MJ/m³, to within about 0.004 from the k-points and how they are summed.", "In meV per magnetic atom, the energy along a less that along c is made of +0.127 from spin–orbit coupling in second variation with smearing, −0.001 from removing the smearing and −0.149 from the dipolar fields between the atoms (without a sample's shape). Half the change in each element's spin–orbit energy is Y +0.004, Mn +0.125, Al −0.002. That splits what two elements cause together equally between them, and would add up to the first part if second order were exact.", "Orbital moments are means over a site's atoms, projected on orthogonalised (Löwdin) atomic orbitals, in second variation, and positive where parallel to the atom's spin.", "The dipolar part is summed over the spin density of the run without spin–orbit coupling. It leaves out each atom's field on itself, taking an atom to be all the points that lie nearest to it. With touching spheres as the atoms, it would be −0.147 meV per magnetic atom, in place of −0.149.", "In its projected form, r²SCAN sees the spin density only along the direction that is being tested, so a tilt of the spins away from that direction has no exchange field.", "The finest k-mesh has 1,944 points. The directions' energies are summed on it by tetrahedra, which have no smearing but converge more slowly with the k-mesh. The density, the spin and orbital moments and the elements' shares have a Gaussian smearing of 0.1 eV. The PAW data and the cutoff, of 528 eV, are the defaults of the DFT code."]}, "run_times": {"this_property": ["r²SCAN single point (16 atoms, 243 k-points, spin-polarised): 55 s on 4 vCPUs (Intel Xeon).", "NumPy and SciPy, dipolar sum over the spin density: 27 s on 4 vCPUs (Intel Xeon).", "r²SCAN single point with force-theorem magnetic anisotropy, continued from the converged state (16 atoms, 243 k-points, 1,944-point k-mesh for the non-self-consistent bands, spin-polarised): 11 min on 4 vCPUs (Intel Xeon).", "Together these used 48 vCPU-minutes."]}}